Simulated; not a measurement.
{"formula": "Y2MgSe4", "space_group": "Fd-3m", "property": "shifts of the vibrations at Γ with pressure", "method": {"name": "harmonic modes at Γ, from force constants by displacements in r²SCAN+rVV10, in cells with 2% less and more volume, with the shape and atoms relaxed", "program": "The DFT code, with our own scripts for the modes and their slopes", "known_error": "In our tests on 14 insulators without moments, half of 62 measured slopes, all under 10 cm⁻¹ per GPa, were met within 0.4, and nine in ten within 1.1."}, "notes": ["A Grüneisen parameter is −d ln ν/d ln V, and a slope is that times the frequency over the bulk modulus, both at zero pressure and 0 K.", "Under 50 cm⁻¹ neither a Grüneisen parameter nor a slope counts as a value, since a small error in the forces can change them much.", "In our tests, two codes' Grüneisen parameters differed by up to 0.15 for lines above 170 cm⁻¹, and mostly by up to 0.4 for those from 90 to 150, and none under 90 was compared. For a line near 90 cm⁻¹ that pressure softens fast, they were −5.9 and −4.4.", "Polar modes are taken at their transverse frequencies.", "The remaining notes are on the crystal's structure and ground state.", "The gap in r²SCAN+rVV10 is typically 20 to 30% too narrow, by our tests."], "structure": {"origin_choice": 2, "cell": {"a": 11.588}, "sites": [["Y", "16c", 0, 0, 0], ["Mg", "8b", 0.375, 0.375, 0.375], ["Se", "32e", 0.2459, 0.2459, 0.2459]], "relaxed_in": "r²SCAN+rVV10", "starting_structure": "a calculated one from the Materials Project"}, "values": {"highest_mode_slope_cm-1_per_GPa": 10.9, "highest_mode_gruneisen_parameter": 2.46, "least_gruneisen_parameter_of_modes_from_50_cm-1": -0.6, "modes": [{"frequency_cm-1": 49, "symmetry": "T2u", "allowed_in": "neither Raman nor infrared", "gruneisen_parameter": null, "slope_cm-1_per_GPa": null, "kinetic_energy_and_motion": "Se 51%, Y 49%"}, {"frequency_cm-1": 85, "symmetry": "T1u", "allowed_in": "infrared", "gruneisen_parameter": -0.6, "slope_cm-1_per_GPa": -0.9, "kinetic_energy_and_motion": "Se 62%, Y 26%"}, {"frequency_cm-1": 90, "symmetry": "Eu", "allowed_in": "neither Raman nor infrared", "gruneisen_parameter": -0.6, "slope_cm-1_per_GPa": -0.9, "kinetic_energy_and_motion": "Y 55%, Se 45%"}, {"frequency_cm-1": 121, "symmetry": "T1g", "allowed_in": "neither Raman nor infrared", "gruneisen_parameter": 1.1, "slope_cm-1_per_GPa": 2.2, "kinetic_energy_and_motion": "Se 100%"}, {"frequency_cm-1": 123, "symmetry": "Eg", "allowed_in": "Raman", "gruneisen_parameter": 1.0, "slope_cm-1_per_GPa": 2.1, "kinetic_energy_and_motion": "Se 100%"}, {"frequency_cm-1": 129, "symmetry": "T2g", "allowed_in": "Raman", "gruneisen_parameter": 0.9, "slope_cm-1_per_GPa": 2.0, "kinetic_energy_and_motion": "Se 83%, Mg 17%"}, {"frequency_cm-1": 156, "symmetry": "T1u", "allowed_in": "infrared", "gruneisen_parameter": 1.6, "slope_cm-1_per_GPa": 4.2, "kinetic_energy_and_motion": "Y 66%, Se 34%"}, {"frequency_cm-1": 157, "symmetry": "T2u", "allowed_in": "neither Raman nor infrared", "gruneisen_parameter": 1.8, "slope_cm-1_per_GPa": 4.8, "kinetic_energy_and_motion": "Y 51%, Se 49%"}, {"frequency_cm-1": 158, "symmetry": "T2g", "allowed_in": "Raman", "gruneisen_parameter": 0.6, "slope_cm-1_per_GPa": 1.6, "kinetic_energy_and_motion": "Se 96%"}, {"frequency_cm-1": 170, "symmetry": "Eu", "allowed_in": "neither Raman nor infrared", "gruneisen_parameter": 1.89, "slope_cm-1_per_GPa": 5.5, "kinetic_energy_and_motion": "Se 55%, Y 45%"}, {"frequency_cm-1": 170, "symmetry": "A2u", "allowed_in": "neither Raman nor infrared", "gruneisen_parameter": 0.97, "slope_cm-1_per_GPa": 2.8, "kinetic_energy_and_motion": "Se 75%, Y 25%"}, {"frequency_cm-1": 203, "symmetry": "A1g", "allowed_in": "Raman", "gruneisen_parameter": 1.38, "slope_cm-1_per_GPa": 4.8, "kinetic_energy_and_motion": "Se 100%"}, {"frequency_cm-1": 221, "symmetry": "T1u", "allowed_in": "infrared", "gruneisen_parameter": 1.39, "slope_cm-1_per_GPa": 5.3, "kinetic_energy_and_motion": "Y 66%, Se 34%"}, {"frequency_cm-1": 237, "symmetry": "A2u", "allowed_in": "neither Raman nor infrared", "gruneisen_parameter": 1.4, "slope_cm-1_per_GPa": 5.7, "kinetic_energy_and_motion": "Y 75%, Se 25%"}, {"frequency_cm-1": 250, "symmetry": "T1u", "allowed_in": "infrared", "gruneisen_parameter": 2.26, "slope_cm-1_per_GPa": 9.7, "kinetic_energy_and_motion": "Mg 83%; stretches Mg–Se"}, {"frequency_cm-1": 257, "symmetry": "T2g", "allowed_in": "Raman", "gruneisen_parameter": 2.46, "slope_cm-1_per_GPa": 10.9, "kinetic_energy_and_motion": "Mg 78%, Se 22%; stretches Mg–Se"}], "bulk_modulus_GPa": 58}, "ground_state": {"method": "r²SCAN+rVV10", "program": "dft", "energy_above_hull_meV_per_atom": 7, "magnetic_order": "none"}, "notes_on_the_results": {"notes": ["A separate calculation of its harmonic spectrum, by frozen waves, found no imaginary mode at its own wavevectors."]}, "run_times": {"this_property": ["r²SCAN+rVV10 relaxation in a fixed cell, 3 runs (14 atoms, 5×5×5 k-mesh): from 7 s (1 step) to 12 s (3 steps) on 16 vCPUs (AMD EPYC), summing to 29 s.", "r²SCAN+rVV10 finite-difference Γ-point phonons with their ground state, 3 runs (14 atoms, 4×4×4 k-mesh): 32 to 38 s each on 16 vCPUs (AMD EPYC), summing to 1.7 min.", "Together these used 35 vCPU-minutes."]}}